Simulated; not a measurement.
{"formula": "CH8N10", "space_group": "P-1", "property": "spin–orbit splittings at the band edges", "method": {"name": "r²SCAN with spin–orbit coupling", "program": "dft", "known_error": "In our tests on 11 semiconductors with no atom heavier than tellurium, r²SCAN's split-off energies were typically 5% under the measured ones (in Carrier and Wei, arXiv:cond-mat/0403409), while its gaps are usually too narrow, and its spin splittings have had only one test against measurement (Sakano et al., arXiv:1205.3005)."}, "notes": ["The bands, and so the gap, were made self-consistent with spin–orbit coupling, with no atom moved.", "The crystal has an inversion, which with time reversal keeps every level twofold, so no band's spins are split.", "Coordinates of k are in the reciprocal axes of the conventional cell.", "The remaining notes are on the crystal's structure and ground state.", "In a crystal of molecules, the gap in r²SCAN+rVV10 was typically 35 to 45% narrower than by G₀W₀ in our tests."], "structure": {"cell": {"a": 6.068, "b": 7.525, "c": 8.459, "alpha": 70.12, "beta": 85.81, "gamma": 69.84}, "sites": [["C", "2i", 0.0318, 0.2267, 0.4507], ["H", "2i", 0.0235, 0.7606, 0.7882], ["H", "2i", 0.1651, 0.0911, 0.8158], ["H", "2i", 0.2154, 0.3044, 0.7359], ["H", "2i", 0.224, 0.6311, 0.4277], ["H", "2i", 0.3199, 0.6238, 0.6226], ["H", "2i", 0.3459, 0.9674, 0.2455], ["H", "2i", 0.3625, 0.0891, 0.5625], ["H", "2i", 0.3731, 0.191, 0.1996], ["N", "2i", 0.0887, 0.1647, 0.3176], ["N", "2i", 0.1225, 0.2234, 0.7169], ["N", "2i", 0.1898, 0.6683, 0.5333], ["N", "2i", 0.1955, 0.1809, 0.5684], ["N", "2i", 0.1972, 0.6757, 0.9881], ["N", "2i", 0.274, 0.8132, 0.0036], ["N", "2i", 0.284, 0.5097, 0.1163], ["N", "2i", 0.3288, 0.0807, 0.2909], ["N", "2i", 0.409, 0.7321, 0.142], ["N", "2i", 0.4148, 0.5444, 0.2118]], "relaxed_in": "r²SCAN+rVV10", "starting_structure": "a measured one from the Crystallography Open Database"}, "values": {"r²SCAN_gap_without_the_coupling_eV": 4.94, "r²SCAN_gap_with_the_coupling_eV": 4.94, "valence_top_at": "near k = (0.08, −0.33, 0.33)", "conduction_bottom_at": "zone-boundary point k = (0, 0.5, 0.5)", "valence_spin_splitting_meV": 0, "valence_spin_splitting_coefficient_α_eV_Å": 0, "conduction_spin_splitting_meV": 0, "conduction_spin_splitting_coefficient_α_eV_Å": 0}, "ground_state": {"method": "r²SCAN+rVV10", "program": "dft", "energy_above_hull_meV_per_atom": 244, "magnetic_order": "none"}, "notes_on_the_results": {"notes": ["Without the coupling, neither edge is a threefold level that lies clear of the other bands, so no split-off energy is given.", "The remaining notes are on the crystal's structure and ground state.", "Its volume ends 6% smaller than in the measured structure from which it began. The calculation leaves out thermal and zero-point expansion."]}, "run_times": {"this_property": ["r²SCAN single point, 2 runs (38 atoms): 4 s (36 k-points) and 11 s (120 k-points) on 16 vCPUs (AMD EPYC).", "r²SCAN single point with band energies, 2 runs (38 atoms, 36 k-points): 10 s (bands at 110 k-points) and 10 s (bands at 46 k-points) on 16 vCPUs (AMD EPYC).", "r²SCAN+SOC single point with band energies (38 atoms, 36 k-points, with a search for the band edges over many further k-points): 13 s on 16 vCPUs (AMD EPYC).", "Together these used 13 vCPU-minutes."]}}